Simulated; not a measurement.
{"formula": "Y2AgF7", "space_group": "R-3m", "property": "orbital make-up of the electronic states", "method": {"name": "r²SCAN, with Löwdin's projections of the states", "program": "our DFT code", "known_error": "In our tests on 61 crystals, our DFT code and VASP agreed within 0.05 eV on a centre and 1 point on a share nine times in ten, but another choice of orbitals often changes a share by 10 to 60% of itself, and typically moves a centre by 0.1 eV, or by 0.3 for an early metal's d and 0.7 for a metal's p."}, "notes": ["Our DFT code projects the states on free atoms' orbitals, made orthogonal by Löwdin's method, and our own script averages over energy, so counts and shares are approximate.", "A shell's centre is the mean energy of the middle 80% of its filled states, over all its element's atoms, and its marks are the means around their 10% and 90% points. Its count includes its share of the bonds, so a formally empty shell has one too.", "What a shell has below the lowest energy that is counted, as in the 2s bands of N, O and F, is left out, so its count can be short.", "Energies are from the valence-band top, and states are counted down to −12 eV. A shell may have gaps between its marks, so its centre is a mean and needn't be a level. Weight in a distant band can pull a mark far out, and the centre too.", "The shares of the highest filled and the lowest empty state are means over any states that are degenerate with them. Those within 0.3 eV can differ, since a flatter band nearby can outweigh that state.", "The d shell of Y is wide enough to take in part of the neighbours' states, so its weight in the filled states can be too high.", "The remaining notes are on the crystal's structure and ground state.", "r²SCAN puts Cu's and Ag's filled d levels too high, so such a compound's gap is typically 1 to 2 eV too narrow, and can close."], "caution": "Some of these results are doubtful; see the notes after them.", "values": {"filled_shells": {"Ag 4d": {"electrons_per_atom": 10.0, "centre_eV": -0.61, "lower_mark_eV": -1.9, "upper_mark_eV": -0.1}, "Y 4d": {"electrons_per_atom": 0.9, "centre_eV": -5.18, "lower_mark_eV": -6.1, "upper_mark_eV": -3.7}, "F 2p": {"electrons_per_atom": 5.6, "centre_eV": -4.3, "lower_mark_eV": -5.8, "upper_mark_eV": -3.3}}, "shares_within_0.3_eV_of_the_valence_band_top_percent": {"Ag 4d": 83, "F 2p": 15, "Y 4d": 1, "the rest": 1}, "shares_within_0.3_eV_of_the_conduction_band_bottom_percent": {"F 2p": 7, "Y 4d": 1, "the rest": 92}, "shares_of_the_highest_filled_state_percent": {"Ag 4d": 80, "F 2p": 19, "Y 4d": 1}, "shares_of_the_lowest_empty_state_percent": {"F 2p": 5, "Y 4d": 1, "the rest": 93}}, "structure": {"cell": {"a": 3.937, "c": 32.615}, "sites": [["Ag", "3a", 0, 0, 0], ["Y", "6c", 0, 0, 0.4331], ["F", "3b", 0, 0, 0.5], ["F", "6c", 0, 0, 0.0848], ["F", "6c", 0, 0, 0.2194], ["F", "6c", 0, 0, 0.3672]], "relaxed_in": "r²SCAN", "starting_structure": "a calculated one, made by putting other elements into a structure from the Materials Project or the Crystallography Open Database and relaxing it with the learned potential PET-OMat"}, "ground_state": {"method": "r²SCAN", "program": "our DFT code", "energy_above_hull_meV_per_atom": 64, "magnetic_order": "none"}, "notes_on_the_results": {"notes": ["The rest of the states lies in shells that aren't named, such as most elements' outer s, or in no orbital, as between the atoms. At the conduction-band bottom it is so large that the named shells are a poor description. Most metals' empty p shells aren't projected on, so their neighbours' counts and shares take in part of that weight."]}, "run_times": {"this_property": ["Our DFT code, r²SCAN single point with density of states (10 atoms, 8×8×8 k-mesh, 16×16×16 k-mesh for the density of states): 16 s on 16 vCPUs (AMD EPYC)."]}}